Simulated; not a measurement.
{"property": "hyperfine couplings of a paramagnetic defect, as ESR and ENDOR would see them", "host": "hexagonal La₂O₃", "formula": "La2O3", "defect": "a vacancy of O", "symbol": "v_O", "charge": 1, "spin_S": "1/2", "lies_on": "site 1 of O's 2 kinds (6 La at a mean 2.73 Å in the crystal)", "method": "Every coupling is calculated by DFT, and not measured, in the plane-wave PAW program VASP 6.6.1 (a patched build), with the tensors as in Szász, Hornos, Marsman and Gali (Phys. Rev. B 88, 075202). Each is under its method's name: the screened hybrid HSE06; DD-PBE0, an unscreened hybrid with a share of 1/ε∞ = 0.225 of exact exchange (with ε∞ from r²SCAN in our DFT code); the meta-GGA r²SCAN; or the GGA PBEsol. With less exact exchange a trapped carrier tends to spread further. The cell has 120 sites, on r²SCAN's lattice from our DFT code, with the Γ point alone, a cutoff of 400 eV and the PAW files La_GW and O. The starting structure and the spin came from an earlier search over sites, shapes and spins, in r²SCAN and HSE06 in our DFT code. HSE06 relaxed it at that spin, aiming at forces under 0.05 eV/Å. Each method was then made self-consistent at that one structure and spin, from HSE06's orbitals. The contact term includes VASP's perturbative term for the core's polarisation at O, which VASP finds with a GGA's potential in every method. It leaves out the frozen core's polarisation at La. No quadrupole coupling is given for La, as the field gradient there depends too much on the PAW file or on spin–orbit coupling. The calculation is scalar-relativistic, with no spin–orbit coupling, and so has no g shift and no orbital term. It has no vibrations either. Nuclear spins, moments and abundances are from EasySpin's table, after Stone (IAEA INDC(NDS)-0658 and 0650).", "lab_check": "For nuclei other than transition-metal guests' own, the method passed its check against 73 measured couplings of 45 centres: HSE06's median error in a coupling's size was 7%, with 65 within 30%. DD-PBE0's was 7%, r²SCAN's 10% and PBEsol's 19%. HSE06's median error in 16 measured quadrupole couplings' sizes was 8%, and 58 of 71 centres had the point group of their source's model. Signs weren't checked, and many of the measured values were read from abstracts or from others' tables. Another 8 measured centres have no finished calculation.", "known_error": "In tests in HSE06 on a few centres, the largest coupling of the atom with the most spin changed by up to 7% in a cell twice as large (5 centres, in SiC, AlN, Si₃N₄ and HfO₂), by up to 3% with a higher cutoff and finer grids (9 centres), and by under 1% when relaxed further (10). In the first two of those tests, weaker couplings changed by up to 11% and 6%. All of those were at the Γ point. For five more centres in smaller cells of InGaZnO₄, In₂O₃ and ZnO, three of them at a mean-value point, the higher cutoff and finer grids changed none by over 4%. In narrower gaps the spin reaches further, and the errors are larger: for Se⁺ in Si, in PBEsol, 512 sites on a mesh changed the nearest Si's coupling by about 20%, and a weaker one by over a factor of two. Each PAW file was tested on a few small radicals or free ions, against all-electron X2C in PySCF in the same functional, with the coupling's operator by our own code. Each isotope below has VASP's error in a for the worst test with s-like spin, and for the worst with pure p or d spin, whose a comes from polarisation alone, where there was such a test. Those errors are percentages of the all-electron HSE06 value, and a positive one lies on the side away from zero. With p or d spin, much of r²SCAN's and PBEsol's difference from HSE06 in a is this error in the core's treatment, so b and the atoms' spins compare the functionals more fairly. The field gradients weren't tested in that way. Quadrupole couplings of B, Zn, Ga, Ge and In may be somewhat off. Searching 61 defects again, with three times the random moves, found a lower state at 7 of their 183 stable charges (4%).", "definitions": "Couplings are for H = S·A·I, with the state's whole spin S, and include the sign of the isotope's magnetic moment. The isotropic part a is the contact term. The axial part b is half of the dipolar principal value of largest size, so an axial tensor has a + 2b along its axis and a − b across it. At g = 2, 28.0 MHz splits a line by 1 mT. Vzz is the electric field gradient's principal value of largest size, and η is |Vxx − Vyy|/|Vzz|. In the methods other than HSE06, b and Vzz are from the principal values whose axes lie nearest to HSE06's. An atom's spin is the net spin, in electrons, of all the space that is nearer to it than to any other atom, so a vacancy's is shared among its neighbours. The parts by angular momentum are those within its PAW sphere, which misses much of a diffuse orbital and can take in some of a neighbour's. Places are in Å from the defect's middle. They and the axes are in the Cartesian frame of the primitive cell below. A small v is a vacancy.", "structure_in_HSE06": {"in_words": "A 6-fold site of O is empty.", "atoms_as_element_x_y_z_spin": ["La -2.05 -1.19 1.56 0.12", "La 2.05 -1.19 1.56 0.12", "La -2.05 1.19 -1.56 0.12", "La 2.05 1.19 -1.56 0.12", "La 0.00 -2.37 -1.56 0.12", "La 0.00 2.37 1.57 0.12", "O -1.91 -1.10 -2.12 0.04", "O -1.92 1.10 2.12 0.04", "O 1.92 1.10 2.12 0.04", "O 1.92 -1.10 -2.12 0.04", "O 0.00 -2.22 2.12 0.04", "O 0.00 2.22 -2.12 0.04"]}, "spin_on_all_atoms_by_element": {"HSE06": {"La": 0.74, "O": 0.26}, "DD-PBE0": {"La": 0.74, "O": 0.26}, "r²SCAN": {"La": 0.74, "O": 0.26}, "PBEsol": {"La": 0.75, "O": 0.25}}, "isotopes": {"¹³⁹La": {"I": "7/2", "γ/2π_MHz/T": 6.061, "Q_barn": 0.2, "natural_abundance_percent": 99.91, "tests_on_radicals": {"with pure d spin": "none", "with s-like spin": {"all_electron_a_in_HSE06_MHz": 2920, "VASP's_error_percent": {"HSE06": -8, "r²SCAN": -11, "PBEsol": -17}}, "VASP's_error_in_b_in_HSE06_percent": -2}}, "¹⁷O": {"I": "5/2", "γ/2π_MHz/T": -5.774, "Q_barn": -0.0256, "natural_abundance_percent": 0.038, "tests_on_radicals": {"with s-like spin": {"all_electron_a_in_HSE06_MHz": -275, "VASP's_error_percent": {"HSE06": 3, "r²SCAN": 15, "PBEsol": 6}}, "with pure p spin": {"all_electron_a_in_HSE06_MHz": -58.8, "VASP's_error_percent": {"HSE06": 5, "r²SCAN": 69, "PBEsol": 19}}, "VASP's_error_in_b_in_HSE06_percent": 2}}}, "about_the_shells": "No symmetry was imposed on the runs. The approximate point group has those of the crystal's operations that keep the nearby atoms within 0.07 Å (0.2 Å in a flexible network, if its bonds match), and the main spins and their couplings within 15%, in HSE06 or on a mesh if one was run. Spins and tensors are averaged over it, since the supercell and its k-point often have less symmetry than the defect. Where they split like nuclei by more than that, the group found is too low. A shell is the nuclei of one element that lie about as far from the defect's middle and whose principal values match within about 5% of the largest, by symmetry or by chance. Its values are their mean, and its place, neighbours and axis are those of one of them. Only the defect's own atoms, those with the most spin and the most strongly coupled are given, and none that lies nearly as close to the defect's image in the next cell. The values are for one frozen structure, whose spin can be gathered on fewer atoms than ESR finds. A real centre that hops or tunnels between like distortions shows their average, and one on another of the host's sites may differ.", "approximate_point_group": "D3d", "shells": [{"nucleus": "¹³⁹La", "count": 6, "role": "the one with the most spin in HSE06", "place_Å": "0.00 2.37 1.57", "neighbours": "6 O at 2.30 to 2.72 Å", "spin_on_each_atom": {"HSE06": 0.121, "DD-PBE0": 0.121, "r²SCAN": 0.121, "PBEsol": 0.121}, "spin_in_its_sphere_in_HSE06": {"s": 0.003, "p": 0.009, "d": 0.014, "f": 0.005}, "isotropic_a_MHz": {"HSE06": 124, "DD-PBE0": 124, "r²SCAN": 141, "PBEsol": 140}, "axial_b_MHz": {"HSE06": 21.4, "DD-PBE0": 21.6, "r²SCAN": 22.2, "PBEsol": 20.8}, "principal_values_in_HSE06_MHz": [167, 103, 102], "axis_of_b_in_HSE06": "0.00 0.78 0.62"}, {"nucleus": "¹³⁹La", "count": 6, "place_Å": "1.96 1.12 4.60", "from_the_nearest_atom_with_the_most_spin_Å": 3.82, "neighbours": "7 O at 2.35 to 2.75 Å", "spin_on_each_atom": {"HSE06": 0.001, "DD-PBE0": 0.001, "r²SCAN": 0.001, "PBEsol": 0.001}, "isotropic_a_MHz": {"HSE06": 10.0, "DD-PBE0": 10.2, "r²SCAN": 9.93, "PBEsol": 12.6}, "axial_b_MHz": {"HSE06": 0.17, "DD-PBE0": 0.17, "r²SCAN": 0.17, "PBEsol": 0.16}, "principal_values_in_HSE06_MHz": [10.4, 9.9, 9.83], "axis_of_b_in_HSE06": "0.59 0.34 0.73"}, {"nucleus": "¹⁷O", "count": 6, "place_Å": "0.00 -4.58 -2.19", "from_the_nearest_atom_with_the_most_spin_Å": 2.3, "neighbours": "4 La at 2.30 to 2.45 Å", "spin_on_each_atom": {"HSE06": 0.005, "DD-PBE0": 0.005, "r²SCAN": 0.005, "PBEsol": 0.005}, "spin_in_its_sphere_in_HSE06": {"p": 0.003}, "isotropic_a_MHz": {"HSE06": -4.22, "DD-PBE0": -4.23, "r²SCAN": -4.61, "PBEsol": -4.45}, "core's_part_of_a_in_HSE06_MHz": 0.39, "axial_b_MHz": {"HSE06": -0.64, "DD-PBE0": -0.64, "r²SCAN": -0.68, "PBEsol": -0.54}, "principal_values_in_HSE06_MHz": [-5.5, -3.61, -3.56], "axis_of_b_in_HSE06": "0.00 1.00 -0.07", "quadrupole_coupling_eQVzz/h_MHz": {"HSE06": -0.5, "DD-PBE0": -0.5, "r²SCAN": -0.45, "PBEsol": -0.52}, "η_in_HSE06": 0.04}, {"nucleus": "¹⁷O", "count": 6, "place_Å": "-1.91 -1.10 -2.12", "from_the_nearest_atom_with_the_most_spin_Å": 2.36, "neighbours": "4 La at 2.36 to 2.48 Å", "spin_on_each_atom": {"HSE06": 0.035, "DD-PBE0": 0.035, "r²SCAN": 0.034, "PBEsol": 0.033}, "spin_in_its_sphere_in_HSE06": {"p": 0.003}, "isotropic_a_MHz": {"HSE06": -2.5, "DD-PBE0": -2.49, "r²SCAN": -2.85, "PBEsol": -2.04}, "core's_part_of_a_in_HSE06_MHz": 0.44, "axial_b_MHz": {"HSE06": -0.94, "DD-PBE0": -0.94, "r²SCAN": -1.07, "PBEsol": -0.55}, "principal_values_in_HSE06_MHz": [-4.37, -1.57, -1.55], "axis_of_b_in_HSE06": "0.42 0.24 0.88", "quadrupole_coupling_eQVzz/h_MHz": {"HSE06": -0.81, "DD-PBE0": -0.81, "r²SCAN": -0.77, "PBEsol": -0.81}, "η_in_HSE06": 0.31}, {"nucleus": "¹⁷O", "count": 6, "place_Å": "0.00 2.30 3.97", "from_the_nearest_atom_with_the_most_spin_Å": 2.4, "neighbours": "4 La at 2.37 to 2.40 Å", "spin_on_each_atom": {"HSE06": 0.002, "DD-PBE0": 0.002, "r²SCAN": 0.002, "PBEsol": 0.002}, "spin_in_its_sphere_in_HSE06": {"p": 0.001}, "isotropic_a_MHz": {"HSE06": -1.18, "DD-PBE0": -1.19, "r²SCAN": -1.24, "PBEsol": -1.38}, "core's_part_of_a_in_HSE06_MHz": 0.19, "axial_b_MHz": {"HSE06": -0.28, "DD-PBE0": -0.28, "r²SCAN": -0.3, "PBEsol": -0.26}, "principal_values_in_HSE06_MHz": [-1.73, -1.01, -0.8], "axis_of_b_in_HSE06": "0.00 -0.53 0.85", "quadrupole_coupling_eQVzz/h_MHz": {"HSE06": -0.44, "DD-PBE0": -0.44, "r²SCAN": -0.41, "PBEsol": -0.46}, "η_in_HSE06": 0.49}, {"nucleus": "¹⁷O", "count": 2, "place_Å": "0.00 -0.01 6.09", "from_the_nearest_atom_with_the_most_spin_Å": 5.11, "neighbours": "6 La at 2.69 to 2.76 Å", "spin_on_each_atom": {"HSE06": 0.0, "DD-PBE0": 0.0, "r²SCAN": 0.0, "PBEsol": 0.0}, "isotropic_a_MHz": {"HSE06": -0.52, "DD-PBE0": -0.54, "r²SCAN": -0.49, "PBEsol": -0.8}, "core's_part_of_a_in_HSE06_MHz": -0.03, "axial_b_MHz": {"HSE06": -0.07, "DD-PBE0": -0.07, "r²SCAN": -0.06, "PBEsol": -0.08}, "principal_values_in_HSE06_MHz": [-0.66, -0.45, -0.45], "axis_of_b_in_HSE06": "0.00 0.00 1.00", "quadrupole_coupling_eQVzz/h_MHz": {"HSE06": 0.6, "DD-PBE0": 0.58, "r²SCAN": 0.49, "PBEsol": 0.48}, "η_in_HSE06": 0.0}], "agreement_between_methods": {"about": "Each is against HSE06. The overlap is 1 − Σ|s − s′|/Σ(|s| + |s′|) over all atoms, and is 1 where their spins are the same. The counts and the mean are over the shells above that have a principal value of 5 MHz or more in HSE06, and the mean is of the changes' sizes, in the principal value whose axis lies nearest to that of HSE06's largest. DD-PBE0 has nearly HSE06's share of exact exchange in this host, so their agreement is little test.", "DD-PBE0": {"overlap_of_the_atoms'_spins": 1.0, "shells_with_the_same_sign_of_a": "3 of 3", "same_strongest_shell": true, "mean_change_in_the_largest_principal_value_percent": 1}, "r²SCAN": {"overlap_of_the_atoms'_spins": 0.99, "shells_with_the_same_sign_of_a": "3 of 3", "same_strongest_shell": true, "mean_change_in_the_largest_principal_value_percent": 7}, "PBEsol": {"overlap_of_the_atoms'_spins": 0.98, "shells_with_the_same_sign_of_a": "3 of 3", "same_strongest_shell": true, "mean_change_in_the_largest_principal_value_percent": 11}}, "host_crystal": {"space_group": "P-3m1", "primitive_cell_Å": ["3.9352 0.0000 0.0000", "-1.9676 3.4080 0.0000", "0.0000 0.0000 6.1270"], "supercell_matrix": [[2, 4, 0], [2, -2, 0], [-1, -2, -2]], "nearest_image_Å": 13.6}, "run_times": ["a rough start in PBEsol or PBEsol+U, an HSE06 relaxation, and the couplings in HSE06 and then in the three other methods, in VASP (119 atoms): 9,460 s on 16 vCPUs (AMD EPYC)."]}